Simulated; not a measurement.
{"formula": "LiH", "space_group": "Fm-3m", "property": "the formation energy and the cohesive energy", "method": {"name": "the RPA on formation and cohesion, starting from the crystal as relaxed in r²SCAN", "program": "VASP 6.6.1", "as_run": ["VASP calculated the energy by the RPA, with exact exchange, on r²SCAN's orbitals, for the structure that r²SCAN relaxed, and moved no atom."], "by_quantity": ["formation energy, cohesive energy: RPA"], "in_general": "Exact exchange plus correlation in the random-phase approximation (RPA), on r²SCAN's orbitals, for the relaxed crystal, its elements and most free atoms, without vibrations. It takes metals and magnets. In our tests it missed 41 measured formation enthalpies by 0.05 eV per atom on average, and r²SCAN by 0.07. Twelve light insulators' cohesive energies were 0.1 to 0.4 eV per atom below the measurements in Goldzak et al. (2022). VASP gives the exchange and correlation energies. In a second check, our DFT code repeats them for the crystal and most elements, but no free atom. Our own scripts combine and extrapolate runs with several cutoffs, k-meshes, boxes and frozen cores.", "caveats": ["The error is judged from the changes with the k-mesh and from tests against a second program. The cohesive energy's error also has an allowance for the free atoms, which is largest, and partly a guess, for an open d shell. Both errors leave out the RPA's own error.", "The RPA's orbitals, r²SCAN's and not PBEsol's, were chosen here partly because they matched measured energies and volumes slightly better, in tests that may have included this crystal."]}, "notes": ["VASP calculated the energy by the RPA, with exact exchange, on r²SCAN's orbitals, for the structure that r²SCAN relaxed, and moved no atom.", "The error is judged from the changes with the k-mesh and from tests against a second program. The cohesive energy's error also has an allowance for the free atoms, which is largest, and partly a guess, for an open d shell. Both errors leave out the RPA's own error. Between two forms of one formula the elements cancel, which usually leaves an error of 0.01 to 0.025 eV per atom. The calculations went as far as 125 k-points for LiH."], "structure": {"cell": {"a": 4.006}, "sites": [["Li", "4a", 0, 0, 0], ["H", "4b", 0.5, 0.5, 0.5]], "relaxed_in": "r²SCAN", "starting_structure": "a measured one, of the deuterated compound, from the Crystallography Open Database"}, "values": {"formation_energy_by_the_RPA_in_eV_per_atom": -0.48, "cohesive_energy_by_the_RPA_in_eV_per_atom": 2.36}, "notes_on_the_results": {"notes": ["Formation energy by the RPA: −0.48 ± 0.03 eV per atom, from bcc Li (space group Im-3m) and H₂ molecules, whose energies were found beforehand. Solid Li is as r²SCAN+rVV10 relaxed it.", "r²SCAN itself gives a formation energy of −0.468 eV per atom.", "Cohesive energy by the RPA: 2.36 ± 0.05 eV per atom, from free atoms, without zero-point motion. For comparison, it gives 1.43 for bcc Li and 2.32 for H₂ molecules, in eV per atom.", "r²SCAN itself gives a cohesive energy of 2.42 eV per atom. On the same structure as the RPA, exact exchange alone gives 1.7 eV per atom."], "on_the_method": {"uncertainty_of_the_calculation": {"formation energy": "0.03 eV per atom", "cohesive energy": "0.05 eV per atom"}}}, "run_times": {"this_calculation": ["Choice of k-meshes: 2 s on 4 vCPUs (AMD EPYC).", "VASP, r²SCAN ground state, 4 runs (2 atoms): from 7 s (3×3×3 k-mesh) to 9 s (12×12×12 k-mesh) on 16 vCPUs (AMD EPYC), summing to 31 s.", "VASP, RPA@r²SCAN total energy with its ground state (2 atoms, 4×4×4 k-mesh, 540 eV cutoff, all bands, 360 eV response cutoff): 20 s on 16 vCPUs (AMD EPYC).", "VASP, RPA@r²SCAN total energy at reduced cutoffs with its ground state, 2 runs (2 atoms, 400 eV cutoff, bands to 220 eV, 150 eV response cutoff): 14 s (5×5×5 k-mesh) and 17 s (4×4×4 k-mesh) on 16 vCPUs (AMD EPYC).", "Together these used 22 vCPU-minutes."]}}